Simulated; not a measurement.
{"formula": "C6H9ClCuN2O4", "space_group": "P-1", "property": "band gap", "method": {"name": "HSE06, without phonons or spin–orbit coupling", "program": "dft", "known_error": "In our tests on nine magnetic oxides of copper, HSE06's gap was always wider than the measured one, by 1.4 eV on average."}, "notes": ["Excitations within a partly filled d shell can absorb light far below this gap.", "Coordinates of k are in the reciprocal axes of the conventional cell.", "The remaining notes are on the crystal's structure and ground state.", "r²SCAN binds monovalent Cu in oxides too weakly against divalent Cu and the metal, by about 0.1 eV for each Cu atom in our test against measurement. So it makes Cu₂O unstable against CuO and Cu, though the real one is stable. r²SCAN binds monovalent Cu in halides too weakly against divalent Cu and the metal, by 0.3 to 0.5 eV for each Cu atom in our tests against measurement. So it makes the real CuCl, CuBr and CuI unstable, and halides with less Cu too stable.", "r²SCAN+rVV10 can choose the wrong magnetic order, or give one to a crystal that really has none."], "structure": {"cell": {"a": 3.818, "b": 10.968, "c": 11.37, "alpha": 113.76, "beta": 95.94, "gamma": 96.25}, "sites": [["N", "2i", 0.065, 0.0647, 0.2462], ["N", "2i", 0.264, 0.3115, 0.2413], ["H", "2i", 0.0463, 0.1052, 0.7512], ["H", "2i", 0.1044, 0.7687, 0.2526], ["H", "2i", 0.2764, 0.9859, 0.9251], ["H", "2i", 0.2644, 0.616, 0.0804], ["H", "2i", 0.264, 0.1218, 0.5088], ["H", "2i", 0.3117, 0.7946, 0.4888], ["H", "2i", 0.4113, 0.2954, 0.7985], ["H", "2i", 0.3974, 0.6355, 0.5856], ["H", "2i", 0.4482, 0.9699, 0.5928], ["Cu", "2i", 0.3379, 0.4806, 0.2172], ["C", "2i", 0.0206, 0.2161, 0.1462], ["C", "2i", 0.0768, 0.9077, 0.8503], ["C", "2i", 0.1429, 0.7456, 0.9566], ["C", "2i", 0.3065, 0.1601, 0.3418], ["C", "2i", 0.4063, 0.2857, 0.3388], ["C", "2i", 0.4646, 0.1282, 0.4485], ["O", "2i", 0.0259, 0.6235, 0.9401], ["O", "2i", 0.0894, 0.1798, 0.7247], ["O", "2i", 0.376, 0.8254, 0.0451], ["O", "2i", 0.3689, 0.6316, 0.169], ["Cl", "2i", 0.1598, 0.4298, 0.6342]], "relaxed_in": "r²SCAN+rVV10", "starting_structure": "a measured one from the Crystallography Open Database"}, "values": {"band_gap_eV": 3.74, "gap_type": "direct", "valence_top_at": "zone-boundary point k = (0, 0, 0.5)", "conduction_bottom_at": "zone-boundary point k = (0, 0, 0.5)", "least_direct_gap_eV": 3.74, "sizes_of_the_largest_moments_within_atomic_spheres_μB": {"Cu": 0.73}}, "ground_state": {"method": "r²SCAN+rVV10", "program": "dft", "energy_above_hull_meV_per_atom": 181, "band_gap_eV": 1.64, "magnetic_order": "antiferromagnetic"}, "notes_on_the_results": {"notes": ["The conduction bands are as low at the zone-boundary point k = (0, 0.5, −0.5), to within 0.01 eV.", "The remaining notes are on the crystal's structure and ground state.", "Its volume ends 7% smaller than in the measured structure from which it began. The calculation leaves out thermal and zero-point expansion."]}, "run_times": {"this_property": ["HSE06 single point with band energies (46 atoms, 20 k-points, bands at 4 k-points, spin-polarised): 2.2 min on 16 vCPUs (AMD EPYC)."]}}